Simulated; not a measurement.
{"formula": "W3O6(P2O7)", "space_group": "P2_1/m", "property": "a calculation that gave no result", "of": {"calculation": "magnetocrystalline anisotropy", "settings": {"functional": "r2SCAN", "self-consistent": false}}, "method": {"name": "magnetocrystalline anisotropy, for the crystal as relaxed in r²SCAN+U (U = 3 eV on W)", "program": "dft"}, "notes": ["The remaining notes are on the crystal's structure and ground state.", "The magnetic orders were compared without spin–orbit coupling, which is strong on W, and can change which is lowest.", "r²SCAN+U can choose the wrong magnetic order, or give one to a crystal that really has none.", "With a U, an order of the d orbitals can distort a crystal far more than it really does."], "caution": "The crystal's structure or ground state is in some doubt; see the notes after the results.", "structure": {"cell": {"a": 12.047, "b": 5.342, "c": 15.583, "beta": 90.1}, "sites": [["W", "2e", 0.0843, 0.25, 0.3661], ["W", "2e", 0.131, 0.25, 0.6041], ["W", "2e", 0.2013, 0.25, 0.8389], ["W", "2e", 0.585, 0.25, 0.1405], ["W", "2e", 0.6279, 0.25, 0.9009], ["W", "2e", 0.7023, 0.25, 0.6617], ["P", "2e", 0.2024, 0.25, 0.0635], ["P", "2e", 0.4815, 0.25, 0.3521], ["P", "2e", 0.7014, 0.25, 0.4378], ["P", "2e", 0.9836, 0.25, 0.1532], ["O", "2e", 0.0423, 0.25, 0.2391], ["O", "2e", 0.0727, 0.25, 0.0783], ["O", "2e", 0.1264, 0.25, 0.4821], ["O", "2e", 0.1574, 0.25, 0.7264], ["O", "2e", 0.2164, 0.25, 0.9675], ["O", "2e", 0.5431, 0.25, 0.2688], ["O", "2e", 0.5706, 0.25, 0.4283], ["O", "2e", 0.6265, 0.25, 0.0164], ["O", "2e", 0.6613, 0.25, 0.7709], ["O", "2e", 0.7235, 0.25, 0.5328], ["O", "4f", 0.0255, 0.0008, 0.6132], ["O", "4f", 0.082, 0.5132, 0.8622], ["O", "4f", 0.1938, 0.5017, 0.3345], ["O", "4f", 0.2475, 0.0126, 0.1038], ["O", "4f", 0.2548, 0.5129, 0.6038], ["O", "4f", 0.3032, 0.0039, 0.8336], ["O", "4f", 0.4145, 0.0134, 0.3673], ["O", "4f", 0.4733, 0.5037, 0.1159]], "relaxed_in": "r²SCAN+U (U = 3 eV on W)", "starting_structure": "a measured one from the Crystallography Open Database"}, "ground_state": {"method": "r²SCAN+U", "program": "dft", "energy_above_hull_meV_per_atom": 11, "magnetic_order": "ferrimagnetic", "kind_of_order_is_decided_in_this_method": false}, "notes_on_the_results": {"notes": ["The anisotropy is not settled, since the spins' response to spin–orbit coupling could not be solved.", "The remaining notes are on the crystal's structure and ground state.", "The crystal's relaxation began in space group Pnma with 72 atoms in the primitive cell, and didn't keep that symmetry.", "The magnetic order is undecided, since the lowest states are too close to rank with confidence.", "Against the structure on which the magnetic orders were first compared, the lowest one's relaxation shifts atoms by up to 0.14 Å.", "The ground state's Fermi level lies about 1.5 eV above a gap of about 1.0 eV, with 8 electrons between them for every 72 atoms.", "The crystal comes out as a metal with its U, which suits insulators: a U favours moments, and an order of charges or orbitals that would open a gap can be missed."]}, "run_times": {"this_calculation": ["r²SCAN single point with force-theorem magnetic anisotropy, stopped by an error (72 atoms, 48 k-points, spin-polarised): 32 min on 16 vCPUs (AMD EPYC)."]}}